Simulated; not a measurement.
{"formula": "Sc2Hf3Zr2", "space_group": "C2/m", "property": "relaxed structure and formation energy", "method": {"name": "r²SCAN", "program": "dft", "known_error": "On alloys and other crystals with few anions or none in our tests, it missed measured formation enthalpies by 0.05 eV per atom and volumes by 1.5% on average. Its competing phases and elements may have used any of our builds. Put on one zero, their energies agreed within 0.13 meV per atom in nine of ten, but about one magnetic run in fifty ended in another state."}, "notes": ["A learned potential took the relaxation's first steps, and DFT finished it. No distortion of lower symmetry was looked for, except any that an order of spins or orbitals brings, so the crystal may be unstable against one.", "The values with spin–orbit coupling rest on a further run, with no atom moved. All the others leave it out.", "The hull is built from a list of measured and predicted phases of these elements, in the same method. Most of those were relaxed by a learned potential and then loosely by DFT, which in a few left the potential's cell as it was.", "In our tests the cohesive energies of 22 transition metals missed by 0.4 eV per atom on average, and a compound carries its elements' errors in proportion.", "The states at the Fermi level are averaged over about 0.1 eV.", "A label such as Hf1 counts that element's sites, in the structure's order.", "The formation energy is relative to hcp Sc (ferromagnetic in r²SCAN, unlike the real metal; the moments lower that metal by about 40 meV per Sc atom), hcp Hf and ω-Zr (lower in r²SCAN than its usual form).", "Our list of phases has no other structure of this formula, so none was compared."], "values": {"formation_energy_eV_per_atom": 0.059, "energy_above_hull_meV_per_atom": 74, "cohesive_energy_eV_per_atom": 5.44, "band_gap_eV": 0.0, "states_at_fermi_level_per_eV_per_atom": 0.91, "unenhanced_sommerfeld_coefficient_mJ_per_K2_per_mol_of_atoms": 2.15, "density_g_per_cm3": 8.34, "volume_Å3_per_atom": 22.98, "magnetic_order": "none", "formation_energy_with_spin_orbit_eV_per_atom": 0.056, "band_gap_with_spin_orbit_eV": 0.0, "states_at_fermi_level_with_spin_orbit_per_eV_per_atom": 0.9, "dimensions_of_bonding": 3, "is_polar": false, "nearest_neighbours_Å": {"Sc–Sc": 2.81, "Sc–Hf": 2.98, "Hf–Zr": 3.04}, "neighbours": {"Sc": "3 Sc (1 at 2.81 and 2 at 3.18 Å), 4 Hf (1 at 2.98, 1 at 2.99 and 2 at 3.13 Å) and 4 Zr (2 at 3.28 and 2 at 3.30 Å)", "Hf1": "2 Sc at 2.98 Å, 6 Hf at 3.18 Å and 4 Zr at 3.30 Å [cuboctahedron]", "Hf2": "3 Sc (1 at 2.99 and 2 at 3.13 Å), 3 Zr (1 at 3.04 and 2 at 3.38 Å) and 6 Hf (4 at 3.18 and 2 at 3.28 Å) [anticuboctahedron]", "Zr": "5 Hf (1 at 3.04, 2 at 3.30 and 2 at 3.38 Å), 4 Zr (2 at 3.18 and 2 at 3.29 Å) and 4 Sc (2 at 3.28 and 2 at 3.30 Å)"}, "lowest_mixture_of_other_formulas": [{"formula": "HfZr2", "space_group": "P6/mmm", "share_of_atoms": 0.429, "formation_energy_eV_per_atom": -0.03, "structure_is_from": "OQMD"}, {"formula": "ScHf5", "space_group": "P-62m", "share_of_atoms": 0.343, "formation_energy_eV_per_atom": -0.006, "structure_is_from": "the Materials Project"}, {"formula": "Sc", "share_of_atoms": 0.229}], "energy_above_that_mixture_meV_per_atom": 74}, "structure": {"cell": {"a": 14.99, "b": 3.177, "c": 7.743, "beta": 119.24}, "sites": [["Sc", "4i", 0.0721, 0, 0.4339], ["Hf", "2a", 0, 0, 0], ["Hf", "4i", 0.297, 0, 0.7123], ["Zr", "4i", 0.3563, 0, 0.1482]], "relaxed_in": "r²SCAN", "before_relaxation": {"source": "a calculated one from the Alexandria database", "space_group": "C2/m", "cell": {"a": 14.954, "b": 3.171, "c": 7.749, "beta": 119.27}, "sites": [["Sc", "4i", 0.0719, 0, 0.4322], ["Hf", "2a", 0, 0, 0], ["Hf", "4i", 0.2971, 0, 0.7132], ["Zr", "4i", 0.3569, 0, 0.1498]]}}, "notes_on_the_results": {"notes": ["No lower state came from starting with parallel or opposed spins."]}, "run_times": {"relaxation_and_ground_state": ["The learned potential PET-MAD, first guess at the structure, which DFT may not use (7 atoms): 11 s on 4 vCPUs (AMD EPYC).", "r²SCAN single point, 18 runs (7 atoms): from 16 s (60 k-points, spin-polarised) to 55 s (225 k-points, spin-polarised, light settings) on 4 vCPUs, summing to 8.8 min.", "r²SCAN single point, 4 runs (14 atoms, 120 k-points, spin-polarised, light settings): 22 to 43 s each on 16 vCPUs (Intel Xeon), summing to 2.1 min.", "r²SCAN relaxation (7 atoms, 225 k-points, 5 steps): 13 s on 16 vCPUs (Intel Xeon).", "r²SCAN single point with band energies (7 atoms, 288 k-points, bands at 414 k-points): 24 s on 16 vCPUs (Intel Xeon).", "r²SCAN single point with density of states (7 atoms, 135 k-points, 1,080-point k-mesh for the density of states): 37 s on 16 vCPUs (Intel Xeon).", "r²SCAN+SOC single point with density of states (7 atoms, 135 k-points, 1,080-point k-mesh for the density of states): 47 s on 16 vCPUs (Intel Xeon).", "Together these used 1.7 vCPU-hours."]}}